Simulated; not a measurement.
{"formula": "La2NiPdSi4", "space_group": "Amm2", "property": "optical response and colour of a metal", "method": {"name": "r²SCAN", "program": "dft", "known_error": "In our tests on 21 metals, its reflectance near 633 nm missed the measured one by 4 percentage points in the median, but by 19 to 28 in copper, TiN and AuAl₂, and in an earlier test by 38 in VN."}, "notes": ["The spectrum is that of independent particles, without local fields or spin–orbit coupling. The free electrons' damping isn't calculated, but taken as 0.1 eV. The transitions between bands are smeared by 0.1 eV, and their lifetimes, which would smooth peaks and dips, are left out.", "A reflectance is a flat surface's at normal incidence, and the colour is that of its mirror reflection in daylight. They and ε are means over polarisations. The film is free-standing and has that mean ε, and the sunlight is AM1.5G. The sphere is far smaller than the wavelength, and a value for a range is a mean over photon energy.", "r²SCAN misplaces the f levels of La, so the transitions from or to them are unreliable.", "The lowest plasmon is taken as the first energy at which ε₁ rises through zero with an ε₂ under 2, or under 5 if that zero is sharp. The strongest peak of energy loss can lie far higher. Over 8 eV ε₁ often grazes zero, so the plasmon can be many eV wide, and another zero could have counted. Its energy hasn't been tested against measurement."], "values": {"unscreened_plasma_energy_of_free_electrons_eV": 4.23, "least_unscreened_plasma_energy_over_polarisations_eV": 3.16, "polarisation_of_plasmon_and_onset": "along a", "lowest_plasmon_eV": 15.17, "interband_onset_eV": null, "reflectance_percent": {"450 nm": 45, "550 nm": 47, "633 nm": 51, "650 nm": 51}, "permittivity_at_633_nm": {"ε1": 0.69, "ε2": 17}, "interband_ε2": {"0.5 eV": 42, "0.75 eV": 24, "1 eV": 22, "1.25 eV": 21, "1.5 eV": 19, "2 eV": 16, "3 eV": 12, "5 eV": 8.8}, "colour_CIELAB": {"L*": 75, "a*": 2, "b*": 3, "C*": 4}, "sunlight_absorbed_by_an_opaque_piece_percent": 46, "daylight_through_a_10_nm_film_percent": 30, "width_of_hyperbolic_range_eV": 0.0, "absorption_of_a_small_sphere_in_water_um2_per_um3": {"400 to 700 nm": 17, "700 to 1350 nm": 6.7}, "mean_interband_ε2_from_800_to_2500_nm": 23}, "structure": {"cell": {"a": 4.157, "b": 4.284, "c": 16.921}, "sites": [["La", "2a", 0, 0, 0], ["La", "2b", 0.5, 0, 0.2121], ["Ni", "2a", 0, 0, 0.7869], ["Pd", "2b", 0.5, 0, 0.4245], ["Si", "2a", 0, 0, 0.3497], ["Si", "2a", 0, 0, 0.6477], ["Si", "2b", 0.5, 0, 0.5702], ["Si", "2b", 0.5, 0, 0.8505]], "relaxed_in": "r²SCAN", "starting_structure": "a calculated one from the Open Quantum Materials Database"}, "ground_state": {"method": "r²SCAN", "program": "dft", "energy_above_hull_meV_per_atom": 10, "magnetic_order": "none"}, "notes_on_the_results": {"notes": ["The free electrons' plasma energy is 4.23 eV (4.8 along a, 4.6 along b and 3.2 along c). The plasmon is given for light polarised along a, where the crystal conducts best. That polarisation's ε₁ first rises through zero at 2.34 eV, but with an ε₂ of 14 that is too damped to count as a plasmon. The lowest zero that is sharp, or has little loss, is the plasmon at 15.17 eV.", "For light polarised along a, the ε₂ of the transitions between bands is already over 1 at 0.3 eV, the lowest energy that is looked at, so no onset is given. A clear window, in which it stays under 1 just above the plasmon, is looked for only where the plasmon lies under 5 eV.", "At 633 nm, by axis, ε is −2.5 + 16i along a, −0.43 + 16i along b and 5.0 + 18i along c. Depending on the polarisation, it reflects 54% along a, 51% along b and 48% along c, a contrast of 6 points.", "The absorption of a small sphere of it in water has no strong, clear peak between 0.5 and 5 eV, but rises to 54 μm² per μm³ by 5 eV. The sphere's plasmon needs ε₁ near −3.5 and a small ε₂.", "From 3.50 eV to 5.93 eV, ε₁ is negative for one polarisation and positive for another, and that is the widest of several such stretches. But to count as hyperbolic it has to be larger in size than ε₂ in both, and no such range is 0.05 eV wide. Within that stretch it comes nearest at 4.72 eV, where ε is −1.5 + 8.8i along a, 1.3 + 8.8i along b and −0.17 + 10i along c."]}, "run_times": {"this_property": ["r²SCAN single point with independent-particle optics (8 atoms, 384 k-points, 192-point k-mesh for the optics, 117 bands, k·p interpolation between the k-points): 81 s on 4 vCPUs (AMD EPYC)."]}}